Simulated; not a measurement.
{"reaction": "LaMe3 + H2O → LaMe2(OH) + CH4", "what": "Exchange of Me in trimethyllanthanum with H2O, in the gas", "ligands": {"Me": "methyl", "OH": "hydroxo"}, "about": "Each species is calculated as one uncharged molecule in vacuum, in its lowest form found, whatever its form in a real solid, liquid or vapour. Molecules are chosen to fill series, and some have never been made.", "series": ["Exchange of Me in MMe3 with H2O, in the gas", "Exchange of X in LaX3 with H2O, in the gas"], "method": {"program": "The DFT code, in Gaussian basis sets, with all electrons and scalar relativity (X2C).", "structures": "Shapes, conformers and spins were searched with the learned potential OrbMol-v2. The lowest few of each spin were then relaxed in PBE0-D3(BJ), which also gave the harmonic vibrations. That used x2c-TZVPPall on C and H, and the energies' basis on other atoms.", "energies": "Single points on those structures, each with a search for lower electronic states, in x2c-TZVPPall (quadruple zeta from K on) with added diffuse functions, and with no counterpoise correction. Open shells are unrestricted, and so is a singlet where that lowers it. Each species has the spin that is lowest in ωB97M-V, which is the main method. ωB97M(2) is a double hybrid.", "CCSD(T)": "On restricted Hartree–Fock orbitals, in x2c-TZVPPall, plus MP2's change on going to x2c-QZVPPall with added diffuse functions. Hf to Hg instead have cc-pwCVTZ-PP and cc-pwCVQZ-PP, with core potentials. The valence is correlated, with any shells just under it, and the rest is frozen. It isn't extrapolated to a complete basis.", "thermal_terms": "An ideal gas at 1 bar, of rigid rotors with PBE0-D3(BJ)'s unscaled harmonic vibrations. The entropy of modes under about 100 cm⁻¹ is damped by Grimme's formula. Only one conformer counts, so entropies and free energies of floppy molecules are rough. All the methods share these terms, and the spin–orbit shift.", "charges_and_bond_orders": "Intrinsic charges and spin populations come from the DFT code's own form of intrinsic atomic orbitals, and bond orders are Wiberg–Mayer indices in similar orbitals.", "spin_orbit_coupling": "Its shift is that of self-consistent two-component PBE0, in a triple-zeta basis with spin–orbit core potentials on heavy atoms. A light degenerate radical has its first-order lowering instead, and a free F, Cl or Br atom has its hydride's shift plus that lowering (an atom's from the DFT code's built-in PBE atom)."}, "check_against_measurements": "This reaction counts as unchecked, as the check had too few cases like it. On 30 measured exchange enthalpies (nearly all the mean, per ligand, of replacing all of a centre's halides, methyls or hydrides with HF or water), ωB97M-V is off by a mean of 5 kJ/mol (11%), and passes the marks that were set beforehand.", "check_of_the_search": "Of 139 random reactions that were searched again, with 2.5 times the effort and other random starts, 0 of 263 species and 2 of 32 saddles came out over 4 kJ/mol lower. The largest fall in a barrier was 41 kJ/mol (13%). The reaction enthalpies moved by a mean of 0.1 kJ/mol (0.04%). That leaves out 1 whose repeat hadn't ended.", "products_less_reactants": {"enthalpy_at_298_K_kJ_per_mol": {"ωB97M-V": -201.5, "PBE0-D3(BJ)": -191.6, "r²SCAN-D4": -199.6, "ωB97M(2)": -203.3, "CCSD(T)": -196.9}, "agreement": "The 5 values agree on its sign. They span 12 kJ/mol, or 6% of ωB97M-V's.", "its_parts_kJ_per_mol": {"ωB97M-V electronic energy": -205.6, "spin–orbit shift": 0.1, "PBE0-D3(BJ) zero-point energy": 5.9, "heating to 298 K": -1.8}, "PBE0-D3(BJ)_entropy_at_298_K_J_per_mol_K": -5, "ωB97M-V_Gibbs_energy_at_1_bar_kJ_per_mol": {"298 K": -200, "500 K": -199, "700 K": -198}, "D3(BJ)_dispersion's_part_of_PBE0's_value_kJ_per_mol": 2.4}, "barrier": {"path": "One step, in the reactant's spin, in which one molecule of the co-reactant binds to the centre, and passes a hydrogen to the leaving ligand's donor atom. No other mechanism was searched, and one may be faster. Any complex of the two reactants isn't calculated here. Where a Lewis acid meets a base such as NH3 or H2O, the barrier from their complex can be higher by 100 kJ/mol or more.", "search": "It's the lowest found in 16 tries with the learned potential OrbMol-v2, refined in PBE0-D3(BJ). Only the potential's own saddle, which lies close by, was followed downhill to both sides.", "check_against_measurements": "This kind of step is unchecked, as the check had no such case. A check on 9 measured activation energies (of β-hydride elimination from alkyls of B, Al and Ga, and of the decay of SiH4, Si2H6 and GeH4) missed its marks, as only 5 gave a saddle in PBE0. With ωB97M-V added for such saddles, 9 of the same cases give one, and ωB97M-V is off by a mean of 10 kJ/mol (6.3%), and most on Si2H6, whose saddle lies under its products. Its changes between like molecules are 83% off, and too few are clear for a verdict.", "notes": ["The saddle lies below the separate reactants, which first bind to each other."], "from_the_separate_reactants_to_the_saddle_without_tunnelling": {"enthalpy_at_298_K_kJ_per_mol": {"ωB97M-V": -79.3, "PBE0-D3(BJ)": -79.0, "r²SCAN-D4": -82.4, "ωB97M(2)": -78.1, "CCSD(T)": -74.6}, "agreement": "The 5 values agree on its sign. They span 8 kJ/mol, or 10% of ωB97M-V's.", "its_parts_kJ_per_mol": {"ωB97M-V electronic energy": -76.6, "spin–orbit shift": 0.2, "PBE0-D3(BJ) zero-point energy": 2.4, "heating to 298 K": -5.3}, "PBE0-D3(BJ)_entropy_at_298_K_J_per_mol_K": -140, "ωB97M-V_Gibbs_energy_at_1_bar_kJ_per_mol": {"298 K": -37, "500 K": -8, "700 K": 21}, "D3(BJ)_dispersion's_part_of_PBE0's_value_kJ_per_mol": -5.5}, "saddle_in_PBE0-D3(BJ)": {"imaginary_wavenumber_cm⁻¹": 308, "breaking": [{"bond": "O–H", "length_Å": 1.088, "order": 0.54}, {"bond": "La–C", "length_Å": 2.591, "order": 0.54}], "forming": [{"bond": "C–H", "length_Å": 1.648, "order": 0.26}, {"bond": "La–O", "length_Å": 2.469, "order": 0.39}], "moving_hydrogen's_intrinsic_charge_e": 0.34, "centre's_intrinsic_charge_e": 1.33, "atoms_Å": "La 0.000 0.000 0.000; C 1.739 0.245 -1.749; H 1.646 1.186 -2.310; H 2.762 0.219 -1.349; H 1.685 -0.564 -2.493; C -1.652 1.841 0.066; H -1.396 2.660 -0.622; H -1.757 2.289 1.064; H -2.658 1.499 -0.219; C 1.029 -0.420 2.341; H 0.630 0.527 2.739; H 2.056 -0.212 1.999; H 1.142 -1.068 3.215; O -0.578 -2.164 1.038; H 0.084 -1.607 1.698; H -0.276 -3.073 1.012"}}, "rates": {"method": "Transition-state theory for this one path, with no tunnelling or recrossing, for a free precursor molecule in 100 Pa of the co-reactant. It's capped where the step or its reverse would outrun the collisions of hard spheres 5 Å across. Where the two bind by over about 90 kJ/mol, most of the precursor can be held as their complex, and reacts more slowly than this. It's the forward rate alone, in the high-pressure limit, so a small molecule at a reactor's pressure can be far slower, and a surface far faster. The rates aren't checked against measurements, and an error of 10 kJ/mol changes one 8-fold at 300 °C. The methods share their entropies, whose error can be tenfold too, and isn't in the spread.", "200 °C": "In every method it's at the cap that the reactants' meeting sets, 10^7.0 per s, so the energies don't limit it.", "300 °C": "In every method it's at the cap that the reactants' meeting sets, 10^6.9 per s, so the energies don't limit it.", "400 °C": "In every method it's at the cap that the reactants' meeting sets, 10^6.9 per s, so the energies don't limit it."}, "species": [{"species": "LaMe3", "name": "trimethyllanthanum", "formula": "C3H9La", "spin": "singlet", "starts_relaxed": {"by the learned potential": 16, "by DFT, until clearly higher": 1}, "in_PBE0-D3(BJ)": {"bonds_to_the_centre": [{"ligand": "Me", "count": 3, "distances_Å": {"La–C": 2.46}, "bond_order": 0.88, "relaxed_force_constant_N_per_m": 121, "ligand's_intrinsic_charge_e": -0.42}], "angles_degrees": {"C–La–C": [107]}, "centre's_charge_e": {"intrinsic": 1.25, "Bader": 1.88}, "dipole_moment_D": 4.67, "highest_filled_level_eV": -6.1, "orbital_gap_eV": 4.56, "zero_point_energy_kJ_per_mol": 256.8, "entropy_at_298_K_J_per_mol_K": 407, "strongest_harmonic_infrared_bands_[cm⁻¹,km/mol]": [[372, 163], [425, 178], [2980, 52], [3059, 101], [3072, 62]], "atoms_Å": "La 0.000 0.000 0.000; C 1.690 0.615 -1.678; H 1.444 1.568 -2.165; H 2.683 0.733 -1.225; H 1.797 -0.129 -2.481; C -1.655 1.818 0.066; H -1.423 2.596 -0.674; H -1.676 2.308 1.049; H -2.681 1.483 -0.141; C 1.124 -0.054 2.187; H 0.705 0.694 2.874; H 2.196 0.163 2.092; H 1.043 -1.027 2.694"}}, {"species": "H2O", "name": "water", "formula": "H2O", "smiles": "O", "spin": "singlet"}, {"species": "LaMe2(OH)", "name": "hydroxodimethyllanthanum", "formula": "C2H7LaO", "spin": "singlet", "starts_relaxed": {"by the learned potential": 24, "by DFT, until clearly higher": 1}, "in_PBE0-D3(BJ)": {"bonds_to_the_centre": [{"ligand": "Me", "count": 2, "distances_Å": {"La–C": 2.484}, "bond_order": 0.84, "relaxed_force_constant_N_per_m": 115, "ligand's_intrinsic_charge_e": -0.45}, {"ligand": "OH", "count": 1, "distances_Å": {"La–O": 2.109}, "bond_order": 1.14, "relaxed_force_constant_N_per_m": 259, "ligand's_intrinsic_charge_e": -0.37}], "angles_degrees": {"C–La–C": [106], "C–La–O": [109]}, "centre's_charge_e": {"intrinsic": 1.27, "Bader": 2.0}, "dipole_moment_D": 4.4, "highest_filled_level_eV": -5.85, "orbital_gap_eV": 4.46, "zero_point_energy_kJ_per_mol": 201.9, "entropy_at_298_K_J_per_mol_K": 404, "strongest_harmonic_infrared_bands_[cm⁻¹,km/mol]": [[223, 107], [322, 98], [400, 227], [566, 198], [3966, 123]], "atoms_Å": "La 0.000 0.000 0.000; C -0.142 -0.228 -2.469; H -0.552 -1.207 -2.756; H 0.814 -0.116 -2.996; H -0.820 0.524 -2.896; C -2.301 -0.353 0.866; H -2.999 0.374 0.430; H -2.683 -1.347 0.590; H -2.401 -0.264 1.955; O 0.603 1.967 0.461; H 0.727 2.906 0.580"}}, {"species": "CH4", "name": "methane", "formula": "CH4", "smiles": "C", "spin": "singlet"}], "run_times": ["search over shapes, conformers and spins, with the learned potential OrbMol-v2, 4 runs (3 to 13 atoms): 13 to 52 s each on 4 vCPUs (AMD EPYC).", "PBE0-D3(BJ) relaxations and vibrations, in the DFT code (13 atoms): 157 s on 8 vCPUs (AMD EPYC).", "single points in four functionals, with PBE0's charges and bond orders, in the DFT code, 2 runs (13 to 16 atoms): 82 to 145 s each on 8 vCPUs (AMD EPYC).", "PBE0-D3(BJ) relaxations and vibrations, in the DFT code, 3 runs (3 to 11 atoms): 7 to 176 s each on 4 vCPUs (AMD EPYC).", "single points in four functionals, with PBE0's charges and bond orders, in the DFT code, 3 runs (3 to 11 atoms): 13 to 137 s each on 4 vCPUs (AMD EPYC).", "PBE0 single points without and with spin–orbit coupling, in the DFT code, 5 runs (3 to 16 atoms): 3 to 16 s each on 4 vCPUs (AMD EPYC).", "CCSD(T) in a triple-zeta basis, and MP2 in a quadruple-zeta one, in the DFT code, 3 runs (11 to 16 atoms): 64 to 215 s each on 16 vCPUs (AMD EPYC, Intel Xeon).", "CCSD(T) in a triple-zeta basis, and MP2 in a quadruple-zeta one, in the DFT code, 2 runs (3 to 5 atoms): 3 to 5 s each on 4 vCPUs (AMD EPYC).", "search for the saddle point, with the learned potential OrbMol-v2 (16 atoms): 208 s on 4 vCPUs (AMD EPYC).", "PBE0-D3(BJ) saddle search and vibrations, in the DFT code (16 atoms): 130 s on 8 vCPUs (AMD EPYC)."]}